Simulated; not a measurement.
{"formula": "CaTi2O5", "space_group": "Cmcm", "property": "orbital make-up of the electronic states", "method": {"name": "r²SCAN, with Löwdin's projections of the states", "program": "our DFT code", "known_error": "In our tests on 61 crystals, our DFT code and VASP agreed within 0.05 eV on a centre and 1 point on a share nine times in ten, but another choice of orbitals often changes a share by 10 to 60% of itself, and typically moves a centre by 0.1 eV, or by 0.3 for an early metal's d and 0.7 for a metal's p."}, "notes": ["Our DFT code projects the states on free atoms' orbitals, made orthogonal by Löwdin's method, and our own script averages over energy, so counts and shares are approximate.", "A shell's centre is the mean energy of the middle 80% of its filled states, over all its element's atoms, and its marks are the means around their 10% and 90% points. Its count includes its share of the bonds, so a formally empty shell has one too.", "What a shell has below the lowest energy that is counted, as in the 2s bands of N, O and F, is left out, so its count can be short.", "Energies are from the valence-band top, and states are counted down to −12 eV. A shell may have gaps between its marks, so its centre is a mean and needn't be a level. Weight in a distant band can pull a mark far out, and the centre too.", "The shares of the highest filled and the lowest empty state are means over any states that are degenerate with them. Those within 0.3 eV can differ, since a flatter band nearby can outweigh that state.", "The rest of the states lies in shells that aren't named, such as most elements' outer s, or in no orbital, as between the atoms. Most metals' empty p shells aren't projected on, so their neighbours' counts and shares take in part of that weight.", "The empty d shell of Ca is projected on for the shares, and not for the counts.", "The d shell of Ca is wide enough to take in part of the neighbours' states, so its weight in the filled states can be too high.", "The remaining notes are on the crystal's structure and ground state.", "In a wide-gap oxide of Ti, V, Nb, Ta, Mo or W, the gap in r²SCAN is typically 0 to 15% below the measured edge of absorption, by our tests."], "structure": {"cell": {"a": 3.769, "b": 11.017, "c": 11.428}, "sites": [["Ca", "4c", 0, 0.095, 0.25], ["Ti", "8f", 0, 0.2065, 0.5973], ["O", "4c", 0, 0.7126, 0.25], ["O", "8f", 0, 0.0567, 0.6201], ["O", "8f", 0, 0.2378, 0.0758]], "relaxed_in": "r²SCAN", "starting_structure": "a calculated one from the Materials Project"}, "values": {"filled_shells": {"Ti 3d": {"electrons_per_atom": 2.0, "centre_eV": -2.52, "lower_mark_eV": -3.8, "upper_mark_eV": -1.0}, "O 2p": {"electrons_per_atom": 4.9, "centre_eV": -1.92, "lower_mark_eV": -3.6, "upper_mark_eV": -0.6}}, "shares_within_0.3_eV_of_the_valence_band_top_percent": {"O 2p": 90, "Ti 3d": 7, "Ca 3d": 1, "the rest": 2}, "shares_within_0.3_eV_of_the_conduction_band_bottom_percent": {"Ti 3d": 92, "O 2p": 6, "Ca 3d": 1, "the rest": 1}, "shares_of_the_highest_filled_state_percent": {"O 2p": 94, "Ti 3d": 4, "Ca 3d": 1, "the rest": 2}, "shares_of_the_lowest_empty_state_percent": {"Ti 3d": 94, "O 2p": 4, "Ca 3d": 2, "the rest": 1}}, "ground_state": {"method": "r²SCAN", "program": "our DFT code", "energy_above_hull_meV_per_atom": 108, "magnetic_order": "none"}, "notes_on_the_results": {"notes": ["The remaining notes are on the crystal's structure and ground state.", "The crystal lies 108 meV per atom above another structure of this formula, one built by analogy with a form of CaGe₂O₅, in space group Pbam."]}, "run_times": {"this_property": ["Our DFT code, r²SCAN single point with density of states, 2 runs (16 atoms, 147 k-points, 1,280-point k-mesh for the density of states): 29 to 32 s each on 16 vCPUs (AMD EPYC).", "Of these, the runs added for the analysis of the shells (methods run: r²SCAN) used 7.7 vCPU-minutes.", "Of these, the runs added for the analysis of the band edges (methods run: r²SCAN) used 8.5 vCPU-minutes.", "A calculation may also rest on runs that weren't added for it."]}}